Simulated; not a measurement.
{"material": "amorphous SiO₂/largely crystalline HfO₂ with an oxide layer of 75% Sn and 25% Ge", "family": "dipole layers between amorphous silica and largely crystalline hafnia", "design": {"dopant": "Sn", "codopant": "Ge", "share": 25}, "added_cations_1e14_per_cm2": {"Ge": 1.81, "Sn": 5.44}, "method": "Learned potentials made this structure. NEP89 quenched the two films, and PET-MAD relaxed them, and then, with every mass set to 25 u, melted the middle of the stack at 5000 K, held it at 3200 K for 4.5 ps, cooled it to 1400 K in 9 ps and then to 100 K, and relaxed it. r²SCAN at 500 eV (PAW, Γ point, dipole correction) then relaxed it for up to 12 steps, towards 0.12 eV/Å. Atoms tagged 0 stayed where the potentials put them, and those tagged 2 moved as one body. The undoped stacks' and crystalline oxides' values were calculated beforehand in the DFT code, with the same PAW files. A threshold shift is the vacuum step of a blank, which is the same stack with a layer of HfO₂, less this stack's.", "check_against_measurements": "This method missed its check: for six elements, differences between mean shifts were 0.32 V off, where 0.25 was allowed and predicting no change gives 0.44. That supports a large change's direction, and not its size. The other quantities are unchecked. No measured shift was compared for Ge. No measured shift was compared for Sn.", "limits": "There is no silicon channel, gate metal or fixed charge, and the layer was put at the interface by hand. The potentials have no explicit long-range electrostatics. PET-MAD's energies favour large dipoles more than r²SCAN's do, so it probably exaggerates differences between layers. The slab's free faces can set its gap. The melt's height is fixed by an assumed volume for each oxide, which the added thickness mostly repeats.", "note": "This is one small glass. Its step scatters from glass to glass by 0.6 to 1.2 V, depending on the layer, so only the mean of many is a prediction. A state's shares are as the DFT code divides it among the atoms, and another division would give other shares.", "zero_of_the_shifts": "The blank only adds HfO₂ to HfO₂, which should shift nothing, yet its vacuum step lies 0.26 ± 0.05 V from that of the stack with no layer, for an unknown cause. So the zero of these shifts is unsure by about that much, and those from the blank were mostly more negative than the measured ones.", "threshold_shift_of_all_cells_V": {"mean": 0.03, "standard_error": 0.074, "cells": 123, "mean_from_the_stack_with_no_layer": 0.295}, "r2SCAN": {"vacuum_step_hafnia_less_silica_eV": -2.301, "slab_gap_eV": 3.297, "highest_filled_state_shares": {"O": 0.96, "Si": 0.03, "Hf": 0.0, "Sn": 0.01, "Ge": 0.0}, "lowest_empty_state_shares": {"O": 0.59, "Si": 0.01, "Hf": 0.06, "Sn": 0.31, "Ge": 0.02}, "threshold_shift_V": 1.285, "largest_force_left_eV_per_angstrom": 0.115, "dopants": {"Ge": {"effective_coordination_number": 4.81, "oxygen_bond_angstrom": 1.826, "share_of_its_oxygens_on_Si": 0.4, "share_of_its_oxygens_on_Hf": 0.3}, "Sn": {"effective_coordination_number": 4.55, "oxygen_bond_angstrom": 1.991, "share_of_its_oxygens_on_Si": 0.38, "share_of_its_oxygens_on_Hf": 0.46}}, "Si_O_Si_bridges": 41, "oxygens_on_one_Si": 14, "O_O_bonds": 0}, "structure_from_the_learned_potentials": {"cell_angstrom": [10.5, 10.5, 29.0], "elements": "O Si O O O Si Si Si Si O O Si O O O O Si O O O O O O Si O Si O O O O O Si O O O O Si O O Si O O Si O Si Si O O O Si Si Si Si O Si Si O Si O O O Si Si O O O O O O O O O O Hf O O O Hf Hf Hf O O O Hf O O O O Hf Hf Hf Hf O Hf Hf O O O O O Hf Hf O O O Hf Hf Hf O O O O O O O Hf O O O O O O O Hf O O Hf Hf Hf O O Hf O O O O Hf O O O O O O Hf O O Sn O O O O O O O Sn O O Sn O Ge Sn Sn O Ge Sn O O O", "tags": "100111011111110000011000110101110111101010111000010100011101000001110001222211122121211111112122112221212221222211121112211212122111221122112212111111111111111111111111", "positions_angstrom": [[2.334, 2.7, 10.192], [4.524, 10.298, 5.69], [1.972, 4.996, 6.236], [3.183, 0.078, 9.473], [7.579, 9.154, 14.24], [4.514, 0.975, 16.062], [3.104, 3.962, 6.806], [8.512, 8.298, 13.226], [5.197, 8.74, 10.979], [1.241, 8.855, 9.9], [7.773, 6.99, 12.642], [2.394, 9.751, 10.631], [0.195, 2.239, 11.814], [7.298, 3.179, 10.472], [4.598, 0.019, 7.328], [3.506, 0.895, 5.027], [0.924, 6.164, 6.701], [7.426, 4.479, 6.083], [9.435, 8.549, 8.4], [9.872, 7.822, 13.949], [8.895, 9.263, 11.963], [1.912, 10.171, 6.631], [0.801, 6.593, 8.27], [9.848, 1.529, 6.034], [1.842, 8.571, 13.735], [6.629, 6.223, 11.796], [3.828, 8.836, 5.466], [7.889, 1.179, 11.948], [4.62, 3.964, 6.139], [1.149, 6.326, 15.229], [1.504, 5.125, 10.297], [0.173, 7.798, 9.206], [3.237, 8.404, 7.984], [5.987, 5.129, 12.781], [2.622, 2.68, 12.817], [1.199, 6.386, 12.57], [1.752, 2.007, 11.548], [7.57, 10.186, 7.283], [3.259, 4.517, 14.33], [2.565, 8.672, 6.51], [7.864, 3.301, 13.224], [9.697, 3.078, 6.441], [7.066, 2.564, 11.98], [3.626, 8.983, 11.377], [0.412, 5.829, 11.262], [2.15, 1.126, 5.91], [9.974, 0.565, 7.347], [9.91, 5.659, 6.317], [6.497, 2.114, 6.67], [2.801, 4.26, 9.842], [7.138, 0.727, 6.1], [7.907, 10.277, 11.183], [8.919, 4.444, 6.789], [8.658, 4.427, 8.407], [4.135, 9.626, 8.613], [7.31, 4.398, 9.391], [5.443, 7.264, 11.483], [0.895, 7.262, 13.905], [6.092, 4.233, 8.285], [1.853, 0.394, 11.615], [2.488, 2.455, 6.805], [8.942, 10.105, 8.165], [6.124, 3.7, 6.742], [1.508, 7.546, 6.027], [8.492, 1.073, 5.255], [7.158, 5.713, 10.33], [8.469, 0.043, 9.673], [10.113, 6.992, 10.475], [3.309, 4.565, 8.271], [6.03, 0.002, 5.154], [0.724, 1.404, 5.177], [4.004, 4.612, 10.847], [3.644, 2.672, 22.155], [5.394, 3.788, 22.437], [0.147, 5.198, 21.955], [5.387, 5.159, 23.906], [1.563, 8.733, 16.561], [7.176, 0.109, 19.896], [7.21, 5.316, 19.86], [7.147, 1.205, 23.546], [7.145, 10.448, 21.964], [5.371, 4.016, 20.352], [1.893, 10.409, 23.918], [5.427, 2.618, 18.784], [7.141, 7.922, 22.147], [3.908, 2.308, 15.338], [1.931, 6.498, 19.855], [1.947, 9.275, 20.258], [0.079, 4.997, 16.244], [3.697, 10.43, 19.822], [0.091, 5.366, 19.824], [1.793, 2.841, 18.432], [3.632, 5.199, 21.955], [0.255, 0.184, 19.812], [8.898, 3.787, 22.44], [8.891, 5.162, 23.907], [2.114, 1.28, 19.736], [7.412, 6.529, 18.044], [8.899, 10.409, 23.916], [5.394, 10.41, 23.92], [5.392, 9.04, 22.447], [3.627, 5.379, 19.777], [3.641, 10.448, 21.963], [8.914, 6.624, 20.154], [0.146, 2.672, 22.157], [3.638, 6.45, 23.54], [1.895, 3.789, 22.443], [1.81, 8.006, 18.328], [0.146, 10.45, 21.959], [0.14, 7.924, 22.15], [5.398, 2.352, 23.966], [1.887, 7.602, 23.97], [8.904, 9.302, 20.387], [5.338, 6.48, 19.679], [5.412, 9.226, 20.255], [3.646, 1.203, 23.546], [0.086, 9.176, 18.549], [8.97, 1.166, 19.597], [6.819, 4.037, 18.309], [1.897, 2.352, 23.973], [5.392, 7.6, 23.968], [8.88, 5.77, 15.644], [5.509, 2.408, 12.366], [7.139, 6.452, 23.536], [8.883, 4.144, 20.306], [7.137, 5.198, 21.951], [5.517, 8.039, 18.318], [8.892, 9.04, 22.443], [0.146, 1.201, 23.547], [3.754, 3.854, 18.292], [5.629, 4.922, 15.848], [8.947, 7.978, 18.73], [7.148, 2.673, 22.152], [8.888, 7.602, 23.967], [7.234, 9.091, 18.578], [0.358, 1.446, 17.958], [1.89, 9.04, 22.443], [3.64, 7.923, 22.156], [3.695, 8.96, 18.389], [1.874, 3.962, 20.211], [1.891, 5.16, 23.917], [8.896, 2.353, 23.973], [2.016, 3.715, 16.418], [0.14, 6.454, 23.54], [8.819, 3.361, 16.53], [0.3, 4.168, 18.2], [3.738, 4.908, 16.306], [6.38, 9.736, 11.444], [8.583, 10.386, 16.527], [9.729, 4.881, 11.754], [5.316, 1.248, 20.201], [0.483, 3.718, 14.527], [3.836, 10.146, 15.51], [6.036, 8.548, 16.45], [9.763, 3.427, 13.011], [6.102, 0.81, 15.721], [6.939, 1.402, 18.249], [8.849, 1.63, 17.526], [5.336, 8.908, 9.366], [2.224, 2.83, 14.681], [7.411, 4.937, 16.598], [1.961, 9.921, 15.113], [4.195, 1.234, 17.709], [7.067, 9.807, 15.775], [4.386, 4.001, 12.677], [3.441, 6.382, 17.658], [0.01, 6.649, 18.034], [1.334, 1.268, 14.879]]}, "structure_after_r2SCAN": {"cell_angstrom": [10.5, 10.5, 29.0], "elements": "O Si O O O Si Si Si Si O O Si O O O O Si O O O O O O Si O Si O O O O O Si O O O O Si O O Si O O Si O Si Si O O O Si Si Si Si O Si Si O Si O O O Si Si O O O O O O O O O O Hf O O O Hf Hf Hf O O O Hf O O O O Hf Hf Hf Hf O Hf Hf O O O O O Hf Hf O O O Hf Hf Hf O O O O O O O Hf O O O O O O O Hf O O Hf Hf Hf O O Hf O O O O Hf O O O O O O Hf O O Sn O O O O O O O Sn O O Sn O Ge Sn Sn O Ge Sn O O O", "tags": "100111011111110000011000110101110111101010111000010100011101000001110001222211122121211111112122112221212221222211121112211212122111221122112212111111111111111111111111", "positions_angstrom": [[2.445, 2.643, 10.132], [4.524, 10.298, 5.69], [1.972, 4.996, 6.236], [3.175, 0.058, 9.48], [7.717, 9.15, 14.045], [4.826, 0.969, 15.753], [3.104, 3.962, 6.806], [8.665, 8.28, 13.07], [5.253, 8.775, 10.976], [1.247, 8.826, 9.926], [7.913, 6.97, 12.532], [2.414, 9.71, 10.641], [0.291, 2.261, 11.734], [7.349, 3.253, 10.504], [4.598, 0.019, 7.328], [3.506, 0.895, 5.027], [0.924, 6.164, 6.701], [7.426, 4.479, 6.083], [9.435, 8.549, 8.4], [10.014, 7.816, 13.818], [8.993, 9.265, 11.815], [1.912, 10.171, 6.631], [0.801, 6.593, 8.27], [9.848, 1.529, 6.034], [1.98, 8.498, 13.529], [6.73, 6.255, 11.707], [3.828, 8.836, 5.466], [7.998, 1.21, 11.932], [4.62, 3.964, 6.139], [1.314, 6.318, 15.094], [1.428, 4.987, 10.214], [0.172, 7.794, 9.202], [3.237, 8.404, 7.984], [6.135, 5.082, 12.623], [2.775, 2.613, 12.709], [1.275, 6.293, 12.45], [1.836, 1.97, 11.478], [7.57, 10.186, 7.283], [3.424, 4.515, 14.177], [2.565, 8.672, 6.51], [7.96, 3.256, 13.29], [9.697, 3.078, 6.441], [7.159, 2.588, 11.993], [3.678, 8.987, 11.38], [0.404, 5.761, 11.188], [2.15, 1.126, 5.91], [9.974, 0.565, 7.347], [9.91, 5.659, 6.317], [6.497, 2.114, 6.67], [2.798, 4.23, 9.802], [7.138, 0.727, 6.1], [7.961, 10.316, 11.144], [8.919, 4.444, 6.789], [8.658, 4.427, 8.407], [4.135, 9.626, 8.613], [7.32, 4.422, 9.365], [5.54, 7.318, 11.516], [1.02, 7.207, 13.762], [6.092, 4.233, 8.285], [1.892, 0.359, 11.635], [2.488, 2.455, 6.805], [8.942, 10.105, 8.165], [6.124, 3.7, 6.742], [1.508, 7.546, 6.027], [8.492, 1.073, 5.255], [7.187, 5.792, 10.213], [8.491, 0.113, 9.64], [10.113, 6.956, 10.45], [3.309, 4.565, 8.271], [6.03, 0.002, 5.154], [0.724, 1.404, 5.177], [3.974, 4.681, 10.801], [4.059, 2.372, 21.902], [5.809, 3.489, 22.184], [0.562, 4.899, 21.702], [5.802, 4.86, 23.652], [2.136, 8.723, 16.386], [7.599, -0.124, 19.661], [7.589, 5.034, 19.599], [7.562, 0.906, 23.293], [7.559, 10.149, 21.711], [5.785, 3.724, 20.101], [2.308, 10.11, 23.665], [5.79, 2.355, 18.527], [7.556, 7.623, 21.894], [4.198, 2.392, 15.206], [2.296, 6.241, 19.652], [2.346, 8.992, 20.012], [0.393, 4.888, 16.112], [4.085, 10.144, 19.59], [0.486, 5.102, 19.607], [2.16, 2.582, 18.201], [4.047, 4.9, 21.702], [0.666, -0.12, 19.548], [9.312, 3.488, 22.186], [9.306, 4.862, 23.654], [2.523, 0.986, 19.467], [7.774, 6.328, 17.782], [9.314, 10.11, 23.663], [5.809, 10.11, 23.666], [5.806, 8.74, 22.194], [3.991, 5.136, 19.529], [4.056, 10.148, 21.71], [9.295, 6.338, 19.896], [0.561, 2.373, 21.904], [4.052, 6.151, 23.287], [2.309, 3.49, 22.19], [2.27, 7.736, 18.028], [0.561, 10.15, 21.706], [0.555, 7.624, 21.897], [5.813, 2.053, 23.713], [2.301, 7.303, 23.717], [9.335, 9.023, 20.142], [5.711, 6.202, 19.407], [5.873, 8.947, 19.999], [4.06, 0.903, 23.293], [0.491, 8.875, 18.279], [9.394, 0.906, 19.386], [7.116, 3.836, 18.002], [2.312, 2.052, 23.72], [5.807, 7.3, 23.715], [9.192, 5.549, 15.355], [5.601, 2.387, 12.355], [7.554, 6.153, 23.282], [9.246, 3.852, 20.053], [7.552, 4.899, 21.698], [5.998, 7.835, 18.106], [9.307, 8.741, 22.19], [0.561, 0.901, 23.294], [4.126, 3.617, 18.04], [5.933, 4.911, 15.609], [9.355, 7.712, 18.489], [7.563, 2.374, 21.899], [9.302, 7.302, 23.714], [7.712, 8.896, 18.314], [0.743, 1.178, 17.735], [2.305, 8.741, 22.19], [4.054, 7.623, 21.903], [4.134, 8.66, 18.205], [2.295, 3.678, 19.98], [2.306, 4.861, 23.664], [9.31, 2.053, 23.72], [2.255, 3.58, 16.242], [0.555, 6.154, 23.287], [9.181, 3.207, 16.358], [0.63, 3.872, 18.042], [4.078, 4.615, 16.101], [6.431, 9.799, 11.408], [8.921, 10.351, 16.223], [9.703, 4.869, 11.745], [5.693, 0.958, 19.925], [0.715, 3.649, 14.36], [4.188, 10.244, 14.956], [6.292, 8.619, 16.297], [9.85, 3.401, 12.967], [6.428, 0.867, 15.499], [7.365, 1.209, 18.061], [9.264, 1.476, 17.334], [5.347, 8.921, 9.363], [2.395, 2.776, 14.512], [7.723, 4.728, 16.3], [2.295, 9.862, 14.846], [4.511, 1.05, 17.41], [7.344, 9.834, 15.585], [4.504, 4.006, 12.541], [3.663, 6.093, 17.43], [0.396, 6.366, 17.781], [1.601, 1.193, 14.817]]}, "run_times": ["melt and quench of 2 cells with the learned potential PET-MAD, 64 runs (168 atoms): 3,478 to 8,667 s each on 4 vCPUs (AMD EPYC).", "r²SCAN relaxation, 128 runs (168 atoms): 98 to 833 s each on 16 vCPUs (AMD EPYC, Intel Xeon).", "HSE06 single point, 4 runs (168 atoms): 520 to 907 s each on 16 vCPUs (AMD EPYC, Intel Xeon)."]}